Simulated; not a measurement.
{"formula": "Cs6BrF5", "space_group": "C2/m", "property": "refractive index and optical absorption", "method": {"name": "r²SCAN+rVV10 by independent particles, moved to HSE06's gap, without excitons, local fields, phonons or spin–orbit coupling", "program": "dft", "known_error": "In our tests on 54 crystals with direct gaps over 1.2 eV, it missed the refractive index measured below the gap by 3% on average, while Abbe numbers were about a quarter too high, and absorption near the edge was often only half the measured."}, "notes": ["The onsets rest on HSE06's gap, which is too narrow in such halides, and leave out excitons, which lower a real edge and so take back part of that error. In our tests on five, that gap lay from 1.5 eV under the measured edge of absorption to 0.3 above it.", "The remaining notes are on the crystal's structure and ground state.", "The gap of a halide in r²SCAN+rVV10 is typically 25 to 35% too narrow, by our tests."], "caution": "Some of these results are doubtful; see the notes after them.", "values": {"refractive_index_at_long_wavelengths": 1.57, "electronic_permittivity": 2.47, "refractive_index_at_589_nm": 1.59, "birefringence_at_long_wavelengths": 0.003, "birefringence_at_589_nm": 0.003, "abbe_number": 58, "onset_of_direct_absorption_at_1_per_μm_eV": 6.41, "onset_above_band_gap_eV": 0.15, "onset_of_direct_absorption_at_10_per_μm_eV": 7.23, "direct_absorption_at_589_nm_per_μm": 0, "efficiency_of_an_ideal_solar_cell_0.5_μm_thick_by_direct_absorption_percent": 0.0}, "structure": {"cell": {"a": 7.64, "b": 13.086, "c": 7.55, "beta": 110.1}, "sites": [["Cs", "4i", 0.2717, 0, 0.7216], ["Cs", "8j", 0.2188, 0.3133, 0.7405], ["Br", "2a", 0, 0, 0], ["F", "2d", 0, 0.5, 0.5], ["F", "4g", 0, 0.3287, 0], ["F", "4h", 0, 0.1571, 0.5]], "relaxed_in": "r²SCAN+rVV10", "starting_structure": "a calculated one from the Alexandria database"}, "ground_state": {"method": "r²SCAN+rVV10", "program": "dft", "energy_above_hull_meV_per_atom": 53, "magnetic_order": "none"}, "notes_on_the_results": {"notes": ["Every transition is moved up by 0.79 eV, which makes the least direct gap 6.26 eV, as in HSE06. That is also its band gap.", "The transition across r²SCAN+rVV10's least direct gap, at Γ, is weak: its Kane energy 2|p|²/m is 0.66 eV, as a mean over polarisations. The first transition at that point whose mean Kane energy is 1 eV or more lies 0.11 eV higher.", "The polarisations' onsets lie close together: their spread, from where one reaches 1 per μm to where all do, is 0.07 eV.", "Up to 13 eV, the mean ε₂, smoothed by 0.1 eV, has peaks of 1.7 at 8.8 eV, 2.0 at 9.8 eV and 2.6 at 10.7 eV.", "Spin–orbit coupling, which is left out, narrows the band gap by 0.08 eV, and may move the onsets by as much."]}, "run_times": {"this_property": ["HSE06 single point with band energies (12 atoms, 20 k-points, bands at 4 k-points): 15 s on 16 vCPUs (Intel Xeon).", "r²SCAN+rVV10 single point with independent-particle optics (12 atoms, 60 k-points, 111 bands, k·p interpolation between the k-points): 83 s on 4 vCPUs (Intel Xeon).", "r²SCAN+rVV10 single point with independent-particle optics (12 atoms, 60 k-points, 1 k-point for the optics, 35 empty bands): 53 s on 4 vCPUs (Intel Xeon).", "Together these used 13 vCPU-minutes."]}}